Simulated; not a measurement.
{"formula": "TiRhPtGa", "space_group": "I-4m2", "property": "plasma frequency and Fermi velocity", "method": {"name": "r²SCAN", "program": "The DFT code and BoltzTraP2 26.3.1", "known_error": "In our tests on 28 metals, its plasma frequencies missed the measured ones by 13% in the median and were mostly too high, most of all in the magnets Fe and FeSn, at 1.7 and 2.6 times the measured."}, "notes": ["BoltzTraP2 interpolated the bands from 2041 irreducible k-points. The sums over the Fermi surface are at 300 K, without spin–orbit coupling. The plasma frequency is Drude's, unscreened. All electrons are taken to have one mean free path λ, which isn't calculated. Correlations that make electrons heavier are left out."], "structure": {"cell": {"a": 3.976, "c": 7.317}, "sites": [["Ti", "2a", 0, 0, 0], ["Rh", "2c", 0, 0.5, 0.25], ["Pt", "2d", 0, 0.5, 0.75], ["Ga", "2b", 0, 0, 0.5]], "relaxed_in": "r²SCAN", "starting_structure": "a calculated one from the Alexandria database"}, "values": {"plasma_frequency_eV": 2.6, "rms_fermi_velocity_1e5_m_per_s": 4.6, "resistivity_times_mean_free_path_1e-16_ohm_m2": 37.8, "lowest_plasma_frequency_eV": 1.87, "highest_plasma_frequency_eV": 3.65, "resistivity_times_mean_free_path_along_best_axis_1e-16_ohm_m2": 21.3, "resistivity_times_mean_free_path_along_worst_axis_1e-16_ohm_m2": 61.6}, "ground_state": {"method": "r²SCAN", "program": "dft", "energy_above_hull_meV_per_atom": 0, "magnetic_order": "none"}, "notes_on_the_results": {"notes": ["The plasma frequency is 1.87 eV in the ab plane and 3.65 along c, with a root mean square of 2.60. On their own k-mesh, these sums have 0.18 states per eV and atom at the Fermi level.", "The resistivity times λ is 61.6 × 10⁻¹⁶ Ω m² in the ab plane and 21.3 along c, with a harmonic mean of 37.8."]}, "run_times": {"this_property": ["r²SCAN single point with band energies, 6 runs (4 atoms, 800 k-points): from 16 s (bands at 163 k-points) to 32 s (bands at 851 k-points) on 4 vCPUs (AMD EPYC), summing to 2.1 min.", "r²SCAN single point with band energies (4 atoms, 800 k-points, bands at 2,041 k-points): 21 s on 16 vCPUs (Intel Xeon).", "BoltzTraP2, band interpolation and Boltzmann transport, 4 runs (4 atoms, 5 bands): from 11 s (163 irreducible k-points) to 30 s (2,041 irreducible k-points) on 4 vCPUs (Intel Xeon), summing to 73 s.", "Together these used 19 vCPU-minutes."]}}